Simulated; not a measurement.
{"formula": "Ba2CuRuO6", "space_group": "I4/mmm", "property": "relaxed structure and formation energy", "method": {"name": "r²SCAN", "program": "dft", "known_error": "On oxides and halides in our tests, it missed measured formation enthalpies by 0.07 eV per atom and volumes by 1% on average. Its competing phases and elements may have used any of our builds. Put on one zero, their energies agreed within 0.13 meV per atom in nine of ten, but about one magnetic run in fifty ended in another state."}, "notes": ["A learned potential took the relaxation's first steps, and DFT finished it. No distortion of lower symmetry was looked for, except any that an order of spins or orbitals brings, so the crystal may be unstable against one.", "The hull is built from a list of measured and predicted phases of these elements, in the same method. Most of those were relaxed by a learned potential and then loosely by DFT, which in a few left the potential's cell as it was.", "In our tests the cohesive energies of 22 transition metals missed by 0.4 eV per atom on average, and a compound carries its elements' errors in proportion.", "The states at the Fermi level are averaged over about 0.1 eV.", "A label such as O1 counts that element's sites, in the structure's order.", "The formation energy is relative to bcc Ba, fcc Cu, hcp Ru and O₂ molecules.", "Our list of phases has no other structure of this formula, so none was compared.", "r²SCAN binds monovalent Cu in oxides too weakly against divalent Cu and the metal, by about 0.1 eV for each Cu atom in our test against measurement. So it makes Cu₂O unstable against CuO and Cu, though the real one is stable.", "Without a U, r²SCAN can turn an insulating oxide or halide with moments into a metal.", "The calculation leaves out spin–orbit coupling, which is strong on Ru, and can change or remove the moments, and with them the order and any gap.", "r²SCAN can give a metal moments that are too large, or that the real one lacks, and can choose the wrong order."], "caution": "Some of these results are doubtful; see the notes after them.", "values": {"formation_energy_eV_per_atom": -1.865, "energy_above_hull_meV_per_atom": 51, "cohesive_energy_eV_per_atom": 5.0, "band_gap_eV": 0.0, "states_at_fermi_level_per_eV_per_atom": 0.54, "unenhanced_sommerfeld_coefficient_mJ_per_K2_per_mol_of_atoms": 1.28, "density_g_per_cm3": 6.77, "volume_Å3_per_atom": 13.13, "magnetic_order": "antiferromagnetic", "kind_of_order_is_decided_in_this_method": false, "net_moment_μB_per_formula_unit": 0.0, "dimensions_of_bonding": 3, "is_polar": false, "nearest_neighbours_Å": {"Ru–O": 1.91, "Cu–O": 1.97, "Ba–O": 2.77}, "neighbours": {"Ba": "12 O (4 at 2.77 and 8 at 2.90 Å) [BaO₁₂ cuboctahedron]", "Cu": "6 O (4 at 1.97 and 2 at 2.39 Å) [CuO₆ octahedron, uneven bonds]", "Ru": "6 O (2 at 1.91 and 4 at 1.94 Å) [RuO₆ octahedron]", "O1": "1 Ru at 1.91 Å, 1 Cu at 2.39 Å (Ru–O–Cu 180°) and 4 Ba at 2.77 Å", "O2": "1 Ru at 1.94 Å, 1 Cu at 1.97 Å (Ru–O–Cu 180°) and 4 Ba at 2.90 Å"}, "shortest_distances_of_other_pairs_Å": {"Ba–Cu": 3.5, "Ba–Ru": 3.5, "Ba–Ba": 3.91, "Cu–Ru": 3.91}, "lowest_mixture_of_other_formulas": [{"formula": "Ba3CuRu2O9", "space_group": "P2_1/m", "share_of_atoms": 0.5, "formation_energy_eV_per_atom": -2.0, "structure_is_from": "the Materials Project"}, {"formula": "BaCu2O4", "space_group": "Cmmm", "share_of_atoms": 0.233, "formation_energy_eV_per_atom": -1.446, "structure_is_from": "our own calculations"}, {"formula": "Ba5Ru2O9(O2)", "space_group": "C2/c", "share_of_atoms": 0.15, "formation_energy_eV_per_atom": -2.271, "structure_is_from": "the Materials Project"}, {"formula": "Ba3Ru2O9", "space_group": "R-3c", "share_of_atoms": 0.117, "formation_energy_eV_per_atom": -2.036, "structure_is_from": "Alexandria"}], "energy_above_that_mixture_meV_per_atom": 51}, "structure": {"cell": {"a": 5.525, "c": 8.6}, "sites": [["Ba", "4d", 0, 0.5, 0.25], ["Cu", "2a", 0, 0, 0], ["Ru", "2b", 0, 0, 0.5], ["O", "4e", 0, 0, 0.2782], ["O", "8h", 0.2521, 0.2521, 0]], "relaxed_in": "r²SCAN", "before_relaxation": {"source": "a calculated one from the Alexandria database", "space_group": "I4mm", "cell": {"a": 5.628, "c": 8.717}, "sites": [["Ba", "4b", 0, 0.5, 0], ["Cu", "2a", 0, 0, 0.2271], ["Ru", "2a", 0, 0, 0.7527], ["O", "2a", 0, 0, 0.0009], ["O", "2a", 0, 0, 0.5382], ["O", "8c", 0.2425, 0.2425, 0.7713]]}}, "notes_on_the_results": {"notes": ["The crystal's relaxation began in space group I4mm with 10 atoms in the primitive cell, and ended within 0.03 Å of the higher symmetry of space group I4/mmm.", "Through its 12 O, Ba shares faces with 6 Ba, 4 Cu and 4 Ru, and corners with 12 Ba. Through its 6 O, Cu shares faces with 8 Ba, and corners with 6 Ru. Through its 6 O, Ru shares faces with 8 Ba, and corners with 6 Cu.", "The magnetic order is undecided, since the lowest states are too close to rank with confidence."]}, "run_times": {"relaxation_and_ground_state": ["The learned potential PET-MAD, first guess at the structure, which DFT may not use (10 atoms): 15 s on 4 vCPUs (Intel Xeon).", "r²SCAN single point, 18 runs: from 14 s (10 atoms, 75 k-points, spin-polarised) to 35 s (20 atoms, 100 k-points, spin-polarised, light settings) on 4 vCPUs (AMD EPYC), summing to 7.0 min.", "r²SCAN single point, 6 runs (spin-polarised): from 12 s (20 atoms, 108 k-points, light settings) to 39 s (20 atoms, 384 k-points) on 16 vCPUs (AMD EPYC), summing to 2.0 min.", "r²SCAN relaxation, 9 runs (spin-polarised): from 18 s (10 atoms, 7×7×7 k-mesh, 7 steps) to 56 s (20 atoms, 384 k-points, 6 steps) on 16 vCPUs (AMD EPYC), summing to 4.6 min.", "r²SCAN single point, 3 runs (spin-polarised, light settings): from 44 s (20 atoms, 100 k-points) to 2.1 min (10 atoms, 200 k-points) on 4 vCPUs (AMD EPYC), summing to 3.6 min.", "r²SCAN single point with band energies (20 atoms, 392 k-points, bands at 108 k-points, spin-polarised): 39 s on 16 vCPUs (AMD EPYC).", "Together these used 2.7 vCPU-hours."]}}